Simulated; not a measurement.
{"material": "amorphous SiO₂/largely crystalline HfO₂ with an oxide layer of 50% Lu and 50% Pm", "family": "dipole layers between amorphous silica and largely crystalline hafnia", "design": {"dopant": "Lu", "codopant": "Pm", "share": 50}, "added_cations_1e14_per_cm2": {"Lu": 3.63, "Pm": 3.63}, "method": "Learned potentials made this structure. NEP89 quenched the two films, and PET-MAD relaxed them, and then, with every mass set to 25 u, melted the middle of the stack at 5000 K, held it at 3200 K for 4.5 ps, cooled it to 1400 K in 9 ps and then to 100 K, and relaxed it. r²SCAN in our DFT code at 500 eV (PAW, Γ point, dipole correction) then relaxed it for up to 12 steps, towards 0.12 eV/Å. Atoms tagged 0 stayed where the potentials put them, and those tagged 2 moved as one body. The undoped stacks' and crystalline oxides' values were calculated beforehand in our DFT code, with the same PAW files. A threshold shift is the vacuum step of a blank, which is the same stack with a layer of HfO₂, less this stack's. The learned potential is poor for open 4f shells, so it melted La in place of Pm, and only the DFT relaxation tells the two apart. There Pm is trivalent, with its 4f electrons held in the core, so their levels are left out of the gap.", "check_against_measurements": "This method missed its check: for six elements, differences between mean shifts were 0.32 V off, where 0.25 was allowed and predicting no change gives 0.44. That supports a large change's direction, and not its size. The other quantities are unchecked. No measured shift was compared for Lu. No measured shift was compared for Pm.", "limits": "There is no silicon channel, gate metal or fixed charge, and the layer was put at the interface by hand. The potentials have no explicit long-range electrostatics. PET-MAD's energies favour large dipoles more than r²SCAN's do, so it probably exaggerates differences between layers. The slab's free faces can set its gap. The melt's height is fixed by an assumed volume for each oxide, which the added thickness mostly repeats.", "note": "This is one small glass. Its step scatters from glass to glass by 0.6 to 1.2 V, depending on the layer, so only the mean of many is a prediction. A state's shares are as our DFT code divides it among the atoms, and another division would give other shares.", "caution": "Some of these results are doubtful; see the notes after them.", "zero_of_the_shifts": "The blank only adds HfO₂ to HfO₂, which should shift nothing, yet its vacuum step lies 0.26 ± 0.05 V from that of the stack with no layer, for an unknown cause. So the zero of these shifts is unsure by about that much, and those from the blank were mostly more negative than the measured ones.", "threshold_shift_of_all_cells_V": {"mean": -0.48, "standard_error": 0.073, "cells": 127, "mean_from_the_stack_with_no_layer": -0.215}, "r2SCAN": {"vacuum_step_hafnia_less_silica_eV": -2.24, "slab_gap_eV": 3.985, "highest_filled_state_shares": {"Si": 0.03, "O": 0.93, "Hf": 0.0, "Pm": 0.0, "Lu": 0.04}, "lowest_empty_state_shares": {"Si": 0.0, "O": 0.41, "Hf": 0.59, "Pm": 0.0, "Lu": 0.0}, "threshold_shift_V": 0.218, "largest_force_left_eV_per_angstrom": 0.061, "dopants": {"Lu": {"effective_coordination_number": 5.01, "oxygen_bond_angstrom": 2.202, "share_of_its_oxygens_on_Si": 0.9, "share_of_its_oxygens_on_Hf": 0.25}, "Pm": {"effective_coordination_number": 5.23, "oxygen_bond_angstrom": 2.384, "share_of_its_oxygens_on_Si": 0.5, "share_of_its_oxygens_on_Hf": 0.5}}, "Si_O_Si_bridges": 36, "oxygens_on_one_Si": 24, "O_O_bonds": 0}, "structure_from_the_learned_potentials": {"cell_angstrom": [10.5, 10.5, 29.0], "elements": "Si O Si O Si O Si Si O O O Si O Si O O O Si O O O O Si O Si O O O O Si O O O O O O Si Si Si Si Si O O O O O Si O O O O O O O O O Si O O O Si Si O O O Si O Si O O Si Si O O Hf Hf O O Hf O Hf O O O O Hf Hf O Hf O Hf O O Hf O O O O O Hf O Hf O O O O Hf O O O O Hf O O Hf O O Hf Hf O O Hf O Hf Hf O Hf O O O Hf O O O Hf O O O O O O Hf Hf O O O O O Pm O Lu Pm Pm O O Lu O Lu O Pm O Lu O O", "tags": "01010000111111011111110110011001001011101000011110000010000101001101001012122112212112211222111221112121111122121111221112221212122122122212122211111111111111111111", "positions_angstrom": [[3.743, 9.258, 7.115], [2.683, 7.673, 12.359], [0.996, 9.025, 6.274], [3.75, 0.994, 10.28], [5.669, 6.847, 7.281], [3.729, 0.395, 7.329], [1.188, 6.043, 5.954], [9.689, 3.949, 5.723], [7.135, 2.875, 12.163], [7.977, 5.116, 14.532], [1.6, 7.736, 14.934], [8.705, 1.263, 9.169], [1.541, 7.193, 9.896], [1.443, 3.985, 10.638], [6.398, 7.084, 8.706], [6.859, 4.397, 19.391], [0.12, 5.251, 14.497], [7.965, 7.522, 17.183], [0.243, 4.508, 9.705], [1.586, 9.642, 10.441], [4.913, 3.206, 10.985], [0.961, 2.654, 11.419], [3.985, 4.706, 6.076], [8.875, 0.028, 10.136], [1.06, 1.712, 12.719], [5.349, 4.508, 5.15], [6.988, 3.467, 6.984], [8.67, 2.668, 10.003], [8.3, 9.113, 12.682], [10.188, 5.199, 8.388], [9.614, 4.097, 7.35], [5.152, 1.464, 13.149], [8.946, 6.193, 8.673], [3.477, 3.138, 6.314], [1.752, 5.248, 11.648], [4.702, 2.614, 8.396], [4.642, 2.959, 16.517], [1.507, 6.861, 11.502], [3.992, 2.505, 9.857], [4.295, 1.884, 7.011], [8.052, 3.719, 11.041], [2.595, 9.152, 5.966], [4.532, 5.652, 7.326], [8.241, 4.316, 5.017], [0.747, 9.041, 7.884], [2.689, 3.507, 9.746], [2.969, 7.851, 14.031], [0.115, 7.461, 12.073], [9.196, 4.336, 12.003], [8.18, 1.117, 5.979], [0.695, 7.567, 5.607], [9.844, 1.242, 7.989], [0.072, 10.287, 5.785], [0.232, 5.026, 5.137], [5.78, 9.262, 11.787], [2.716, 5.594, 5.55], [6.854, 4.629, 5.832], [5.634, 1.477, 6.199], [7.288, 1.22, 8.39], [3.841, 6.582, 14.556], [9.772, 1.103, 6.337], [7.01, 8.266, 12.013], [5.046, 8.304, 6.778], [3.22, 8.6, 8.508], [7.292, 4.956, 10.282], [7.604, 6.412, 9.587], [6.85, 6.189, 6.342], [1.732, 8.655, 9.161], [0.929, 5.877, 7.565], [10.278, 2.436, 5.539], [5.47, 2.936, 12.465], [7.044, 1.832, 6.894], [3.83, 6.084, 17.84], [3.024, 3.058, 21.97], [3.19, 2.976, 19.788], [1.775, 6.55, 23.556], [5.879, 4.805, 23.98], [7.2, 0.963, 19.046], [3.406, 10.059, 19.619], [0.629, 4.801, 23.983], [1.776, 3.052, 23.556], [9.701, 0.692, 17.129], [8.274, 3.052, 21.97], [4.305, 1.351, 20.357], [7.602, 8.897, 18.109], [9.687, 8.3, 22.452], [7.026, 3.053, 23.557], [3.704, 9.301, 14.013], [0.22, 1.545, 18.651], [0.631, 8.301, 23.976], [4.438, 8.304, 22.452], [5.553, 10.054, 22.167], [4.012, 4.821, 20.296], [9.321, 3.876, 13.907], [1.263, 3.572, 19.406], [0.631, 1.303, 23.979], [8.273, 6.556, 21.97], [6.8, 9.916, 15.579], [2.383, 8.311, 19.017], [5.616, 5.302, 17.936], [3.072, 4.806, 23.928], [7.814, 6.344, 20.009], [0.301, 6.549, 22.167], [0.908, 6.005, 17.43], [4.399, 3.296, 18.115], [1.625, 0.236, 15.777], [6.298, 0.015, 17.35], [10.49, 9.938, 19.041], [0.304, 3.053, 22.166], [3.022, 10.052, 21.968], [0.596, 3.022, 16.92], [9.688, 4.801, 22.453], [2.168, 1.147, 19.004], [9.39, 4.943, 20.289], [0.126, 1.566, 15.641], [10.378, 0.605, 12.816], [8.323, 1.306, 23.928], [1.774, 10.051, 23.553], [8.668, 9.915, 19.695], [9.47, 1.367, 20.331], [8.677, 6.375, 18.177], [9.688, 1.303, 22.452], [5.88, 1.303, 23.982], [7.024, 6.553, 23.555], [7.852, 2.743, 19.857], [3.073, 8.303, 23.927], [3.686, 6.83, 19.693], [3.072, 1.304, 23.921], [4.479, 8.495, 20.426], [8.32, 4.804, 23.925], [4.438, 4.804, 22.453], [9.108, 3.07, 18.42], [8.323, 8.303, 23.928], [8.272, 10.054, 21.971], [10.395, 4.679, 18.462], [5.552, 3.053, 22.168], [3.023, 6.553, 21.97], [5.881, 8.306, 23.979], [4.556, 9.978, 18.013], [0.299, 10.052, 22.166], [5.377, 1.54, 16.274], [4.44, 1.303, 22.451], [7.026, 10.053, 23.557], [5.552, 6.555, 22.165], [5.936, 6.746, 19.367], [6.638, 6.722, 16.645], [3.296, 2.895, 15.649], [7.79, 7.54, 10.745], [7.315, 0.526, 13.719], [5.124, 4.139, 13.421], [10.098, 9.56, 11.415], [0.898, 8.582, 17.105], [9.233, 7.102, 13.982], [8.951, 8.089, 20.346], [5.575, 4.258, 16.167], [3.708, 10.017, 11.682], [6.799, 7.13, 13.143], [3.464, 0.804, 14.788], [9.149, 7.96, 16.177], [2.076, 5.091, 15.572], [2.483, 0.966, 12.883], [5.883, 5.745, 14.465], [0.826, 2.726, 13.999], [8.815, 2.086, 14.736]]}, "structure_after_r2SCAN": {"cell_angstrom": [10.5, 10.5, 29.0], "elements": "Si O Si O Si O Si Si O O O Si O Si O O O Si O O O O Si O Si O O O O Si O O O O O O Si Si Si Si Si O O O O O Si O O O O O O O O O Si O O O Si Si O O O Si O Si O O Si Si O O Hf Hf O O Hf O Hf O O O O Hf Hf O Hf O Hf O O Hf O O O O O Hf O Hf O O O O Hf O O O O Hf O O Hf O O Hf Hf O O Hf O Hf Hf O Hf O O O Hf O O O Hf O O O O O O Hf Hf O O O O O Pm O Lu Pm Pm O O Lu O Lu O Pm O Lu O O", "tags": "01010000111111011111110110011001001011101000011110000010000101001101001012122112212112211222111221112121111122121111221112221212122122122212122211111111111111111111", "positions_angstrom": [[3.743, 9.258, 7.115], [2.678, 7.709, 12.358], [0.996, 9.025, 6.274], [3.74, 1.027, 10.274], [5.669, 6.847, 7.281], [3.729, 0.395, 7.329], [1.188, 6.043, 5.954], [9.689, 3.949, 5.723], [7.215, 2.91, 12.137], [8.014, 5.213, 14.493], [1.624, 7.799, 14.94], [8.706, 1.34, 9.164], [1.518, 7.226, 9.908], [1.472, 4.031, 10.633], [6.398, 7.084, 8.706], [6.776, 4.497, 19.268], [0.136, 5.376, 14.403], [7.937, 7.617, 17.055], [0.275, 4.527, 9.695], [1.622, 9.676, 10.434], [4.996, 3.186, 10.954], [0.982, 2.682, 11.387], [3.985, 4.706, 6.076], [8.903, 0.195, 10.24], [1.15, 1.803, 12.716], [5.349, 4.508, 5.15], [6.988, 3.467, 6.984], [8.662, 2.793, 9.909], [8.341, 9.203, 12.691], [10.188, 5.199, 8.388], [9.614, 4.097, 7.35], [5.267, 1.533, 13.176], [8.946, 6.193, 8.673], [3.477, 3.138, 6.314], [1.752, 5.291, 11.658], [4.702, 2.614, 8.396], [4.573, 3.102, 16.443], [1.49, 6.898, 11.511], [4.015, 2.534, 9.858], [4.295, 1.884, 7.011], [8.081, 3.799, 11.007], [2.595, 9.152, 5.966], [4.532, 5.652, 7.326], [8.241, 4.316, 5.017], [0.747, 9.041, 7.884], [2.747, 3.573, 9.778], [2.976, 7.891, 14.018], [0.109, 7.514, 12.096], [9.237, 4.423, 11.952], [8.18, 1.117, 5.979], [0.695, 7.567, 5.607], [9.844, 1.242, 7.989], [0.072, 10.287, 5.785], [0.232, 5.026, 5.137], [5.829, 9.352, 11.774], [2.716, 5.594, 5.55], [6.854, 4.629, 5.832], [5.634, 1.477, 6.199], [7.288, 1.22, 8.39], [3.817, 6.596, 14.531], [9.772, 1.103, 6.337], [7.065, 8.359, 11.986], [5.046, 8.304, 6.778], [3.22, 8.6, 8.508], [7.276, 5.046, 10.329], [7.618, 6.467, 9.589], [6.85, 6.189, 6.342], [1.735, 8.672, 9.159], [0.929, 5.877, 7.565], [10.278, 2.436, 5.539], [5.551, 2.98, 12.439], [7.044, 1.832, 6.894], [3.758, 6.192, 17.706], [2.875, 3.152, 21.854], [3.08, 3.074, 19.671], [1.626, 6.644, 23.44], [5.73, 4.898, 23.864], [7.132, 1.059, 18.904], [3.317, 10.161, 19.456], [0.48, 4.895, 23.867], [1.627, 3.146, 23.44], [9.625, 0.815, 16.991], [8.124, 3.146, 21.855], [4.192, 1.442, 20.242], [7.564, 8.986, 17.965], [9.538, 8.394, 22.336], [6.876, 3.146, 23.441], [3.701, 9.345, 13.996], [0.138, 1.654, 18.514], [0.482, 8.395, 23.861], [4.289, 8.398, 22.336], [5.404, 10.148, 22.051], [3.881, 4.932, 20.188], [9.352, 3.967, 13.848], [1.157, 3.669, 19.297], [0.482, 1.397, 23.863], [8.124, 6.649, 21.854], [6.744, 10.112, 15.442], [2.284, 8.42, 18.835], [5.553, 5.426, 17.838], [2.923, 4.9, 23.813], [7.743, 6.44, 19.884], [0.152, 6.643, 22.051], [0.86, 6.113, 17.334], [4.283, 3.46, 18.026], [1.636, 0.286, 15.775], [6.243, 0.104, 17.229], [10.415, 10.024, 18.879], [0.154, 3.147, 22.05], [2.873, 10.146, 21.853], [0.525, 3.13, 16.795], [9.539, 4.894, 22.337], [2.08, 1.261, 18.889], [9.277, 5.008, 20.169], [0.129, 1.61, 15.52], [10.532, 0.631, 12.886], [8.174, 1.4, 23.812], [1.625, 10.145, 23.438], [8.608, 10.006, 19.547], [9.378, 1.46, 20.202], [8.632, 6.479, 18.064], [9.539, 1.397, 22.337], [5.731, 1.396, 23.866], [6.875, 6.647, 23.439], [7.772, 2.84, 19.714], [2.924, 8.396, 23.811], [3.568, 6.935, 19.543], [2.923, 1.398, 23.806], [4.335, 8.594, 20.308], [8.171, 4.898, 23.809], [4.289, 4.898, 22.337], [9.015, 3.167, 18.279], [8.174, 8.397, 23.813], [8.123, 10.148, 21.855], [10.314, 4.768, 18.316], [5.403, 3.147, 22.052], [2.874, 6.647, 21.854], [5.732, 8.399, 23.863], [4.494, 10.044, 17.887], [0.15, 10.146, 22.051], [5.249, 1.649, 16.282], [4.291, 1.396, 22.335], [6.877, 10.147, 23.442], [5.403, 6.649, 22.049], [5.859, 6.86, 19.268], [6.601, 6.832, 16.529], [3.25, 3.076, 15.544], [7.823, 7.647, 10.702], [7.371, 0.634, 13.592], [5.205, 4.225, 13.335], [10.151, 9.642, 11.438], [0.845, 8.639, 16.982], [9.205, 7.14, 13.924], [8.875, 8.191, 20.235], [5.595, 4.332, 16.105], [3.717, 10.056, 11.674], [6.872, 7.207, 13.104], [3.526, 0.848, 14.809], [9.134, 8.039, 16.051], [2.034, 5.223, 15.528], [2.599, 1.114, 12.894], [5.908, 5.822, 14.407], [0.854, 2.846, 13.956], [8.833, 2.133, 14.59]]}, "notes_on_the_results": {"known_limit": "Where our DFT code holds a lanthanide's 4f shell in the core, it uses pslibrary's PAW files with an added f projector. That projector was set by agreement with VASP, so a repeat in VASP isn't wholly independent. "}, "run_times": ["melt and quench of 2 cells with the learned potential PET-MAD, 64 runs (164 atoms): 2,799 to 5,466 s each on 4 vCPUs (AMD EPYC, Intel Xeon).", "r²SCAN relaxation in our DFT code, 128 runs (164 atoms): 192 to 1,588 s each on 16 vCPUs (AMD EPYC, Intel Xeon).", "HSE06 single point in our DFT code, 4 runs (164 atoms): 889 to 1,066 s each on 16 vCPUs (Intel Xeon)."]}